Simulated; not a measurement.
{"formula": "Sr2LaF7", "space_group": "P3m1", "property": "band gap", "method": {"name": "HSE06, without phonons or spin–orbit coupling, but for the values that name the coupling", "program": "dft"}, "structure": {"cell": {"a": 4.104, "c": 10.17}, "sites": [["Sr", "1a", 0, 0, 0], ["Sr", "1b", "1/3", "2/3", 0.3318], ["La", "1c", "2/3", "1/3", 0.6493], ["F", "1a", 0, 0, 0.2393], ["F", "1a", 0, 0, 0.5213], ["F", "1a", 0, 0, 0.7627], ["F", "1b", "1/3", "2/3", 0.0791], ["F", "1b", "1/3", "2/3", 0.6272], ["F", "1c", "2/3", "1/3", 0.4062], ["F", "1c", "2/3", "1/3", 0.901]], "relaxed_in": "r²SCAN", "starting_structure": "a calculated one from the Alexandria database"}, "values": {"band_gap_eV": 8.59, "gap_type": "direct", "valence_top_at": "Γ", "conduction_bottom_at": "Γ", "least_direct_gap_eV": 8.59, "band_gap_with_spin_orbit_eV": 8.5}, "ground_state": {"method": "r²SCAN", "program": "dft", "energy_above_hull_meV_per_atom": 46, "band_gap_eV": 6.42, "magnetic_order": "none"}, "notes_on_the_results": {"notes": ["The gap with spin–orbit coupling is HSE06's, less the 0.09 eV that the coupling takes from the gap in r²SCAN on this structure."], "on_the_method": {"known_error": "In our tests on 19 halides to which it gave over 6 eV, HSE06 was 2 eV narrower than the measured gap on average."}}, "run_times": {"this_property": ["HSE06 single point with band energies (10 atoms, 50 k-points, bands at 5 k-points): 17 s on 16 vCPUs (AMD EPYC).", "r²SCAN+SOC single point with band energies (10 atoms, 72 k-points, with a search for the band edges over many further k-points): 14 s on 16 vCPUs (AMD EPYC).", "Together these used 8.3 vCPU-minutes.", "Of these, the runs added for a study of the band edges with spin–orbit coupling (methods run: r²SCAN+SOC) used 3.7 vCPU-minutes.", "A calculation may also rest on runs that weren't added for it."]}}